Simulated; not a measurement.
{"formula": "KAlSiS4", "space_group": "I-4", "property": "orbital make-up of the electronic states", "method": {"name": "r²SCAN+rVV10, with Löwdin's projections of the states", "program": "our DFT code", "known_error": "In our tests on 61 crystals, our DFT code and VASP agreed within 0.05 eV on a centre and 1 point on a share nine times in ten, but another choice of orbitals often changes a share by 10 to 60% of itself, and typically moves a centre by 0.1 eV, or by 0.3 for an early metal's d and 0.7 for a metal's p."}, "notes": ["Our DFT code projects the states on free atoms' orbitals, made orthogonal by Löwdin's method, and our own script averages over energy, so counts and shares are approximate.", "A shell's centre is the mean energy of the middle 80% of its filled states, over all its element's atoms, and its marks are the means around their 10% and 90% points. Its count includes its share of the bonds, so a formally empty shell has one too.", "Energies are from the valence-band top, and states are counted down to −17 eV. A shell may have gaps between its marks, so its centre is a mean and needn't be a level. Weight in a distant band can pull a mark far out, and the centre too.", "The shares of the highest filled and the lowest empty state are means over any states that are degenerate with them. Those within 0.3 eV can differ, since a flatter band nearby can outweigh that state.", "The remaining notes are on the crystal's structure and ground state.", "The gap in r²SCAN+rVV10 is typically 20 to 30% too narrow, by our tests."], "caution": "Some of these results are doubtful; see the notes after them.", "structure": {"cell": {"a": 6.522, "c": 8.387}, "sites": [["K", "2a", 0, 0, 0], ["Al", "2b", 0, 0, 0.5], ["Si", "2c", 0, 0.5, 0.25], ["S", "8g", 0.1585, 0.2491, 0.3595]], "relaxed_in": "r²SCAN+rVV10", "starting_structure": "a calculated one from the Alexandria database"}, "values": {"filled_shells": {"K 3p": {"electrons_per_atom": 6.0, "centre_eV": -11.69, "lower_mark_eV": -12.2, "upper_mark_eV": -11.3}, "Al 3p": {"electrons_per_atom": 1.6, "centre_eV": null, "lower_mark_eV": null, "upper_mark_eV": -0.9}, "Si 3p": {"electrons_per_atom": 2.2, "centre_eV": null, "lower_mark_eV": null, "upper_mark_eV": -1.9}, "S 3p": {"electrons_per_atom": 4.8, "centre_eV": -1.58, "lower_mark_eV": -4.8, "upper_mark_eV": -0.2}}, "shares_within_0.3_eV_of_the_valence_band_top_percent": {"S 3p": 95, "Al 3p": 1, "Si 3p": 1, "the rest": 3}, "shares_within_0.3_eV_of_the_conduction_band_bottom_percent": {"S 3p": 29, "Al 3p": 15, "Si 3p": 8, "the rest": 48}, "shares_of_the_highest_filled_state_percent": {"S 3p": 98, "the rest": 2}, "shares_of_the_lowest_empty_state_percent": {"S 3p": 31, "Al 3p": 16, "Si 3p": 2, "the rest": 51}}, "ground_state": {"method": "r²SCAN+rVV10", "program": "our DFT code", "energy_above_hull_meV_per_atom": 108, "magnetic_order": "none"}, "notes_on_the_results": {"notes": ["Part of Al 3p lies far down, among the s bands, which pull its lower mark down to −12.5 eV, and can pull its centre too, which comes out at −5.59 eV, so neither is given as a value.", "Part of Si 3p lies far down, among the s bands, which pull its lower mark down to −12.2 eV, and can pull its centre too, which comes out at −5.89 eV, so neither is given as a value.", "The highest energy at which K 3p holds most of the states is −11.33 eV, with no empty range between that and the next filled states.", "The rest of the states lies in shells that aren't named, such as most elements' outer s, or in no orbital, as between the atoms. At the conduction-band bottom it is so large that the named shells are a poor description. Most metals' empty p shells aren't projected on, so their neighbours' counts and shares take in part of that weight.", "The remaining notes are on the crystal's structure and ground state.", "The crystal lies 108 meV per atom above another structure of this formula, one from our own calculations in space group P4/nbm."]}, "run_times": {"this_property": ["Our DFT code, r²SCAN+rVV10 single point with density of states (7 atoms, 6×6×6 k-mesh, 12×12×12 k-mesh for the density of states): 19 s on 16 vCPUs (Intel Xeon)."]}}